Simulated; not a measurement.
{"formula": "Sn4As3Se", "space_group": "Cmmm", "property": "Bader charges", "method": {"name": "r²SCAN+rVV10, with Bader's analysis of the density", "program": "our DFT code", "known_error": "In our tests on over 100 crystals, our DFT code's and VASP's mean charges of an element differed by 0.01 e in the median, and by about 0.3 e at most, in perchlorates, where our DFT code's match a calculation with all the electrons."}, "notes": ["Sites are numbered by element in the order of the structure's list, and are given only where an element's atoms differ by 0.05 e or more.", "A Bader charge is not an oxidation state: in a salt it's usually smaller, and in an alloy it also counts how the atoms share the space.", "Our own script averages the atoms' charges, and gives any maximum of the density on a bond between two like atoms of a non-metal or metalloid to those atoms.", "Electrons between the atoms, as in an electride, count as an atom's unless the density has a maximum there.", "The values leave out spin–orbit coupling."], "structure": {"cell": {"a": 8.165, "b": 11.618, "c": 4.072}, "sites": [["Sn", "4g", 0.2585, 0, 0], ["Sn", "4j", 0, 0.2555, 0.5], ["As", "2c", 0.5, 0, 0.5], ["As", "4e", 0.25, 0.25, 0], ["Se", "2d", 0, 0, 0.5]], "relaxed_in": "r²SCAN+rVV10", "starting_structure": "a calculated one from the Alexandria database"}, "values": {"mean_charges_e": {"Sn": 0.78, "As": -0.76, "Se": -0.85}, "charges_of_unlike_sites_e": {"As1": -0.85, "As2": -0.72}, "mean_basin_volumes_Å3": {"Sn": 22.0, "As": 25.9, "Se": 27.5}}, "ground_state": {"method": "r²SCAN+rVV10", "program": "our DFT code", "energy_above_hull_meV_per_atom": 35, "magnetic_order": "none"}, "run_times": {"this_property": ["Our DFT code, r²SCAN+rVV10 single point with Bader charges (8 atoms, 432 k-points): 61 s on 4 vCPUs (Intel Xeon)."]}}